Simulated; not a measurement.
{"formula": "Sc5Pd2", "space_group": "Ibam", "property": "orbital make-up of the electronic states", "method": {"name": "r²SCAN, with Löwdin's projections of the states", "program": "our DFT code", "known_error": "In our tests on 61 crystals, our DFT code and VASP agreed within 0.05 eV on a centre and 1 point on a share nine times in ten, but another choice of orbitals often changes a share by 10 to 60% of itself, and typically moves a centre by 0.1 eV, or by 0.3 for an early metal's d and 0.7 for a metal's p."}, "notes": ["Our DFT code projects the states on free atoms' orbitals, made orthogonal by Löwdin's method, and our own script averages over energy, so counts and shares are approximate.", "A shell's centre is the mean energy of the middle 80% of its filled states, over all its element's atoms, and its marks are the means around their 10% and 90% points. Its count includes its share of the bonds, so a formally empty shell has one too.", "Energies are from the Fermi level, and states are counted down to −12 eV, or −17 for Sc 3d. A shell may have gaps between its marks, so its centre is a mean and needn't be a level. Weight in a distant band can pull a mark far out, and the centre too.", "Densities of states are of both spins, and are converged to about 5%, except beside narrow peaks and in dips. Those at the Fermi level are averaged over about 0.1 eV, so beside a steep edge they take in its tail.", "The rest of the states lies in shells that aren't named, such as most elements' outer s, or in no orbital, as between the atoms. Most metals' empty p shells aren't projected on, so their neighbours' counts and shares take in part of that weight.", "The d shell of Sc is wide enough to take in part of the neighbours' states, so its weight in the filled states and at the Fermi level can be too high."], "values": {"filled_shells": {"Sc 3d": {"electrons_per_atom": 1.8, "centre_eV": -1.39, "lower_mark_eV": -3.8, "upper_mark_eV": -0.1}, "Pd 4d": {"electrons_per_atom": 9.2, "centre_eV": -3.69, "lower_mark_eV": -4.1, "upper_mark_eV": -3.2}}, "states_at_the_fermi_level_per_eV_per_atom": 0.97, "mean_states_per_eV_per_atom_in_ranges_from_the_fermi_level": {"−1.5 to 0 eV": 0.74, "−0.3 to 0 eV": 1.12, "0 to 0.3 eV": 0.51, "0 to 1.5 eV": 1.34}, "shares_at_the_fermi_level_percent": {"Sc 3d": 75, "Pd 4d": 4, "the rest": 21}, "states_at_the_fermi_level_per_eV_per_atom_of_its_element": {"Sc 3d": 1.01, "Pd 4d": 0.13}}, "structure": {"cell": {"a": 6.587, "b": 13.953, "c": 6.37}, "sites": [["Sc", "4a", 0, 0, 0.25], ["Sc", "8g", 0, 0.2257, 0.25], ["Sc", "8j", 0.1428, 0.411, 0], ["Pd", "8j", 0.2461, 0.6246, 0]], "relaxed_in": "r²SCAN", "starting_structure": "a calculated one from the Alexandria database"}, "ground_state": {"method": "r²SCAN", "program": "our DFT code", "energy_above_hull_meV_per_atom": 53, "magnetic_order": "none"}, "notes_on_the_results": {"notes": ["Within 1.5 eV of the Fermi level the density of states, per eV and atom and averaged over about 0.1 eV, is highest (2.36) at +1.10 eV. Within 1.5 eV of the Fermi level it is lowest (0.29) at −1.35 eV.", "The remaining notes are on the crystal's structure and ground state.", "Another structure of this formula, one from Alexandria in space group Cccm, lies 13 meV per atom below the crystal."]}, "run_times": {"this_property": ["Our DFT code, r²SCAN single point with density of states (14 atoms, 6×6×6 k-mesh, 12×12×12 k-mesh for the density of states): 63 s on 16 vCPUs (Intel Xeon)."]}}